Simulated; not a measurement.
{"formula": "MnSO4", "space_group": "C2/c", "property": "orbital make-up of the electronic states", "method": {"name": "r²SCAN+U (U = 1.7 eV on Mn), with Löwdin's projections of the states", "program": "our DFT code", "known_error": "In our tests on eleven compounds of Cr to Ni, VASP's U, which acts on other orbitals than our DFT code's, gave the d states 1 to 9 points more of the valence edge, in one made the lowest empty state another band's, and moved the d states' centre up by up to 0.4 eV and the anion's p down by up to 0.6 in the five where those were compared, while another choice of orbitals often changes a share by 10 to 60% of itself."}, "notes": ["Our DFT code projects the states on free atoms' orbitals, made orthogonal by Löwdin's method, and our own script averages over energy, so counts and shares are approximate.", "A shell's centre is the mean energy of the middle 80% of its filled states, over all its element's atoms, and its marks are the means around their 10% and 90% points. Its count includes its share of the bonds, so a formally empty shell has one too.", "What a shell has below the lowest energy that is counted, as in the 2s bands of N, O and F, is left out, so its count can be short.", "Energies are from the valence-band top, and states are counted down to −12 eV. A shell may have gaps between its marks, so its centre is a mean and needn't be a level. Weight in a distant band can pull a mark far out, and the centre too.", "The U lowers the filled states of the shell that it acts on and raises the empty ones, so these figures depend on its size.", "The shares of the highest filled and the lowest empty state are means over any states that are degenerate with them. Those within 0.3 eV can differ, since a flatter band nearby can outweigh that state.", "The remaining notes are on the crystal's structure and ground state.", "In our tests on oxides of divalent Mn or Ni, the gap in r²SCAN with a U was mostly too narrow, by up to 1.8 eV.", "r²SCAN+U can choose the wrong magnetic order, or give one to a crystal that really has none."], "caution": "Some of these results are doubtful; see the notes after them.", "values": {"filled_shells": {"Mn 3d": {"electrons_per_atom": 5.1, "centre_eV": -2.73, "lower_mark_eV": -4.9, "upper_mark_eV": -0.8}, "S 3p": {"electrons_per_atom": 1.2, "centre_eV": -7.36, "lower_mark_eV": -8.0, "upper_mark_eV": -4.8}, "O 2p": {"electrons_per_atom": 4.9, "centre_eV": -4.13, "lower_mark_eV": -8.0, "upper_mark_eV": -1.5}}, "shares_within_0.3_eV_of_the_valence_band_top_percent": {"Mn 3d": 50, "O 2p": 45, "S 3p": 1, "the rest": 4}, "shares_within_0.3_eV_of_the_conduction_band_bottom_percent": {"Mn 3d": 39, "O 2p": 2, "the rest": 59}, "shares_of_the_highest_filled_state_percent": {"O 2p": 50, "Mn 3d": 47, "the rest": 4}, "shares_of_the_lowest_empty_state_percent": {"Mn 3d": 26, "O 2p": 1, "the rest": 72}}, "structure": {"cell": {"a": 7.955, "b": 5.357, "c": 7.566, "beta": 97.1}, "sites": [["Mn", "4c", 0.25, 0.25, 0], ["S", "4e", 0, 0.1165, 0.25], ["O", "8f", 0.0083, 0.2719, 0.09], ["O", "8f", 0.1559, 0.0396, 0.7732]], "relaxed_in": "r²SCAN+U (U = 1.7 eV on Mn)", "starting_structure": "a calculated one from the Open Quantum Materials Database"}, "ground_state": {"method": "r²SCAN+U", "program": "our DFT code", "energy_above_hull_meV_per_atom": 85, "magnetic_order": "antiferromagnetic"}, "notes_on_the_results": {"notes": ["The rest of the states lies in shells that aren't named, such as most elements' outer s, or in no orbital, as between the atoms. At the conduction-band bottom it is so large that the named shells are a poor description. Most metals' empty p shells aren't projected on, so their neighbours' counts and shares take in part of that weight.", "The remaining notes are on the crystal's structure and ground state.", "The crystal lies 85 meV per atom above another structure of this formula, a measured one (COD 1538523) in space group Cmcm."]}, "run_times": {"this_property": ["Our DFT code, r²SCAN+U single point with density of states (24 atoms, 80 k-points, 616-point k-mesh for the density of states, spin-polarised): 95 s on 16 vCPUs (Intel Xeon)."]}}